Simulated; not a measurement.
{"formula": "Zn2GeO4", "space_group": "R-3", "property": "relaxed structure and ground state", "method": {"name": "PBEsol", "program": "dft", "in_general": "The crystal is relaxed with density functional theory in a plane-wave PAW code, using PBEsol, a GGA functional, with spin. DFT starts from a learned potential's guess (PET-MAD or PET-OMat) where that lies near the starting structure, and from the starting structure too where the guess goes far. A few collinear magnetic orders are tried wherever a moment survives, and the relaxation keeps the starting symmetry unless such an order lowers it. All this is at 0 K, for perfectly ordered crystals, without zero-point energy, spin–orbit coupling, a Hubbard U or long-range dispersion forces."}, "structure": {"cell": {"a": 14.261, "c": 9.512}, "sites": [["Zn", "18f", 0.0216, 0.2119, 0.0843], ["Zn", "18f", 0.0248, 0.2153, 0.4171], ["Ge", "18f", 0.0199, 0.2144, 0.7498], ["O", "18f", 0.0024, 0.3282, 0.7481], ["O", "18f", 0.085, 0.2092, 0.9046], ["O", "18f", 0.0882, 0.2105, 0.5968], ["O", "18f", 0.1011, 0.214, 0.2499]], "relaxed_in": "PBEsol", "starting_structure": "a measured one from the Crystallography Open Database", "before_relaxation": {"space_group": "R-3", "cell": {"a": 14.27, "c": 9.581}, "sites": [["Zn", "18f", 0.021, 0.215, 0.083], ["Zn", "18f", 0.021, 0.215, 0.417], ["Ge", "18f", 0.021, 0.215, 0.75], ["O", "18f", 0.001, 0.329, 0.75], ["O", "18f", 0.091, 0.221, 0.904], ["O", "18f", 0.091, 0.222, 0.597], ["O", "18f", 0.109, 0.223, 0.25]]}}, "values": {"volume_Å3_per_atom": 13.3, "density_g_per_cm3": 4.77, "formation_energy_eV_per_atom": -1.601, "band_gap_eV": 2.06, "least_direct_gap_eV": 2.06, "magnetic_order": "none"}, "measured": ["Measured at an unlisted temperature: a = 14.270 Å and c = 9.581 Å (Soviet Physics Crystallography 15, 387, 1970; COD 9014631). The relaxed volume is 0.8% smaller. In the measured cell, the relaxed fractional coordinates put every atom within 0.15 Å of its measured place."], "notes_on_the_results": {"notes": ["Relaxed Zn₂GeO₄: space group R-3, 42 atoms in the primitive cell, 13.30 Å³ per atom, 4.77 g/cm³", "Neighbours: Zn1 and Zn2 have 4 O at 1.93 to 1.97 Å [ZnO₄ tetrahedron, angles 103 to 117°]. Ge has 4 O (2 at 1.76 and 2 at 1.77 Å) [GeO₄ tetrahedron, angles 105 to 112°]. O1, O2, O3 and O4 have 1 Ge at 1.76 to 1.77 Å and 2 Zn at 1.93 to 1.97 Å. The shortest Zn–Ge distance is 3.16 Å and Zn–Zn 3.17 Å.", "DFT ends in this structure both from the starting structure and from a learned potential's guess.", "Formation energy: −1.601 eV per atom, from hcp Zn (space group P6_3/mmc), Ge (space group Fd-3m) and O₂ molecules.", "Magnetism: no moments survive from a start with parallel spins.", "Band gap (PBEsol): 2.06 eV, direct, at Γ."]}, "run_times": {"this_calculation": ["The learned potential PET-MAD, first guess at the structure, which DFT may not use (42 atoms): 16 s on 4 vCPUs (AMD EPYC).", "PBEsol single point, 3 runs (42 atoms): from 15 s (3×3×3 k-mesh, spin-polarised) to 20 s (80 k-points) on 16 vCPUs, summing to 51 s.", "PBEsol relaxation, 2 runs (42 atoms, 3×3×3 k-mesh): 6 s (4 steps) and 17 s (5 steps) on 16 vCPUs (AMD EPYC).", "PBEsol single point with band energies (42 atoms, 3×3×3 k-mesh, bands at 47 k-points): 15 s on 16 vCPUs (AMD EPYC).", "PBEsol single point with band energies (42 atoms, 3×3×3 k-mesh, bands at 3 k-points): 11 s on 4 vCPUs (AMD EPYC).", "Together these used 26 vCPU-minutes."]}}